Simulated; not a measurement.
{"formula": "BaMnSe2", "space_group": "P2_1/c", "property": "band gap", "method": {"name": "HSE06, without phonons or spin–orbit coupling", "program": "dft", "known_error": "In our tests on eight chalcogenides of divalent manganese, HSE06 missed the measured gap by 0.3 eV on average, and was about 1 eV too narrow in the one oxide."}, "notes": ["Whether the gap is direct is judged in the zone of the magnetic cell, which is twice as large as the crystal's primitive cell and folds its bands.", "Excitations within a partly filled d shell can absorb light far below this gap.", "The remaining notes are on the crystal's structure and ground state.", "r²SCAN+rVV10 can choose the wrong magnetic order, or give one to a crystal that really has none."], "structure": {"cell": {"a": 7.97, "b": 7.75, "c": 8.076, "beta": 97.3}, "sites": [["Ba", "4e", 0.1549, 0.0706, 0.2726], ["Mn", "4e", 0.4005, 0.6775, 0.1094], ["Se", "4e", 0.1064, 0.7423, 0.513], ["Se", "4e", 0.4405, 0.1528, 0.653]], "relaxed_in": "r²SCAN+rVV10", "starting_structure": "a calculated one from the Alexandria database"}, "values": {"band_gap_eV": 3.37, "gap_type": "direct", "least_direct_gap_eV": 3.37}, "ground_state": {"method": "r²SCAN+rVV10", "program": "dft", "energy_above_hull_meV_per_atom": 88, "band_gap_eV": 2.51, "magnetic_order": "antiferromagnetic"}, "run_times": {"this_property": ["HSE06 single point with band energies (32 atoms, 4 k-points, bands at 10 k-points, spin-polarised): 2.8 min on 32 vCPUs (Intel Xeon)."]}}